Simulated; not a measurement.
{"formula": "BiZnO3", "space_group": "R3", "property": "point defect", "of": {"defect": "Cl on O's site", "site": ["O", "9b", 0.0138, 0.3126, 0.8756]}, "method": {"name": "HSE06 supercell at one k-point, with the atoms held where r²SCAN left them after a search in PBEsol, and corrected for its size", "program": "VASP 6.6.1, with our DFT code for the band gap and the permittivities, and pydefect 0.10.1 for the correction"}, "notes": ["Charges from +1 to −1 were calculated, in a supercell of 60 atoms whose images lie 9.7 Å apart. There, at one mean-value k-point, away from Γ, VASP relaxed twelve defect structures with PBEsol, and then, with r²SCAN, the best at each charge that the defect held. A relaxation stops, often at its first step in the second functional, once it is predicted to gain under 4 meV more in the first or 8 meV in the second, and that gain is counted. One that runs out of steps may have up to 50 meV left. The size correction (after Kumagai and Oba) uses a static permittivity of 24 to 29 by axis. Of two sites it is on the one that is lowest at a charge of +1, by 0.24 eV in PBEsol. Its other charges were started only there, and on another site its levels may differ.", "Only the nearest neighbours are listed, so longer bonds may be left out.", "The remaining notes are on the crystal's structure and ground state.", "The gap of an oxide of Zn, Cd, In or tetravalent Sn in r²SCAN is often half the real one."], "caution": "Some of these results are doubtful; see the notes after them.", "values": {"host_band_gap_eV": 1.47, "stable_charges": null, "transition_levels": [{"charges": "+1/-1", "above_valence_band_eV": null, "below_conduction_band_eV": null}]}, "structure": {"cell": {"a": 5.568, "c": 14.167}, "sites": [["Bi", "3a", 0, 0, 0], ["Bi", "3a", 0, 0, 0.2759], ["Zn", "3a", 0, 0, 0.4895], ["Zn", "3a", 0, 0, 0.771], ["O", "9b", 0.0138, 0.3126, 0.8756], ["O", "9b", 0.0292, 0.6181, 0.0458]], "relaxed_in": "r²SCAN", "starting_structure": "a calculated one from the Alexandria database"}, "ground_state": {"method": "r²SCAN", "program": "our DFT code", "energy_above_hull_meV_per_atom": 116, "magnetic_order": "none"}, "notes_on_the_results": {"notes": ["VASP then ran HSE06 on two of the defect's structures and on the perfect cell, with the atoms held. Those are the states that were stable in r²SCAN or might become so, and the hybrid hasn't tested any other charge. The valence-band top is the perfect cell's highest level, moved by r²SCAN's step from its k-point to the true top, and the gap of 1.5 eV is HSE06's by our DFT code. These values leave out spin–orbit coupling, which hardly changes the ground state's gap.", "As the Fermi level rises through the gap, the defect's charge seems to go from +1 to −1. (+1/−1) isn't settled: at a charge of 0, not every starting structure settled in the search for a distortion that traps its electron. Whatever that state's energy, the charges +1 and −1 cross 0.93 eV above the valence-band top and 0.54 eV below the conduction-band bottom, so the donor level is at least that deep. The charge of −1 may not be stable at all, since the state at a charge of 0 may lie lower.", "Counting from the valence-band top, the study from r²SCAN's energies, in the same gap, has (+1/−1) unsettled at 0.96 eV.", "At a charge of +1, it has 2 Zn at 2.36 to 2.47 Å, 2 Bi at 2.55 to 2.86 Å and 1 O at 2.70 Å, where O had 2 Bi at 2.11 to 2.45 Å, 2 Zn at 2.13 to 2.26 Å and 1 O at 2.76 Å. At a charge of −1, it has 2 Zn at 2.26 to 2.42 Å, where O had 2 Bi at 2.11 to 2.45 Å and 2 Zn at 2.13 to 2.26 Å (of which 2 Bi are now 2.77 Å away), and lies 0.6 Å off the site.", "Not every starting structure settled in the search for a distortion that traps an electron at a charge of +1, so a lower state at a charge of 0 may have been missed.", "The remaining notes are on the crystal's structure and ground state.", "Another structure of this formula, one from the Materials Project in space group P2_1/c, lies 21 meV per atom below the crystal."], "on_the_method": {"known_error": "Twenty donors' levels were 0.13 eV from measured ones on average, but the eight deeper than 0.1 eV were 0.3 off and the worst 1.2."}}, "run_times": {"this_property": ["Our DFT code, r²SCAN single point (10 atoms, 4×4×4 k-mesh): 6 s on 4 vCPUs (Intel Xeon 6975P-C).", "Our DFT code, HSE06 single point with band energies (10 atoms, 5×5×5 k-mesh, bands at 2 k-points): 54 s on 16 vCPUs (AMD EPYC).", "Our DFT code, r²SCAN single point with band energies (10 atoms, 196 k-points, bands at 4 k-points): 9 s on 4 vCPUs (AMD EPYC).", "Our DFT code, r²SCAN DFPT Γ-point phonons, permittivity and Born charges with their ground state (10 atoms, 6×6×6 k-mesh, further k-points of its own for the field's response): 31 s on 16 vCPUs (AMD EPYC).", "pydefect, finite-size charge corrections, 13 runs: 2 to 3 s each on 4 vCPUs, summing to 28 s.", "Its runs, timed or not, include those on the perfect crystal, and the semilocal search for the defect's structures."]}}